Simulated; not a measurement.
{"formula": "KEuPSe4", "space_group": "P2_1/m", "property": "the gap and the moments in a hybrid functional", "method": {"name": "a hybrid functional, starting from the crystal as relaxed in r²SCAN+rVV10", "program": "our DFT code", "settings": {"hybrid": "r2SCAN0"}, "run_in": "r²SCAN0", "as_run": ["Our DFT code calculated the crystal as relaxed in r²SCAN+rVV10, with no atom moved and in its magnetic order, in r²SCAN0, which has 25% exact exchange at every range, with the rest of exchange and correlation from r²SCAN."], "in_general": "Bands and any moments are made self-consistent in the hybrid from the ground state's magnetic order, with atoms held and without spin–orbit coupling. The less a crystal screens, the more exact exchange it needs. In our tests against 125 nonmagnetic solids' measured gaps, HSE06 was mostly nearer where PBE0 gave under 5 eV, which averaged 0.5 too wide. PBE0 was nearer above. Beyond 6.5 eV both fell short. Our DFT code gives the levels and the moments, and our own scripts find the band edges among them.", "caveats": ["With divalent europium a hybrid's gap can depend on the code. In HSE06, on the same structures of 18 such crystals, VASP's gap was 6 to about 75% narrower than that of our DFT code, with a median of 13%. The difference was mostly about 0.2 eV, so it matters most in narrow gaps. Our DFT code is probably nearer to HSE06's own result, since its all-electron and PAW gaps agreed within 3% in three such crystals, though no independent code has confirmed that."]}, "notes": ["Our DFT code calculated the crystal as relaxed in r²SCAN+rVV10, with no atom moved and in its magnetic order, in r²SCAN0, which has 25% exact exchange at every range, with the rest of exchange and correlation from r²SCAN."], "values": {"band_gap_by_r²SCAN0_in_eV": 2.56}, "structure": {"cell": {"a": 6.797, "b": 6.902, "c": 8.912, "beta": 107.77}, "sites": [["K", "2e", 0.2266, 0.25, 0.4308], ["Eu", "2e", 0.2715, 0.25, 0.9512], ["P", "2e", 0.702, 0.25, 0.8044], ["Se", "2e", 0.8787, 0.25, 0.0586], ["Se", "2e", 0.9021, 0.25, 0.6514], ["Se", "4f", 0.4938, 0.5042, 0.7583]], "relaxed_in": "r²SCAN+rVV10", "starting_structure": "a measured one from the Crystallography Open Database"}, "notes_on_the_results": {"notes": ["Band gap (r²SCAN0): 2.56 eV, indirect. The least direct gap is 2.59 eV. That is in the zone of the magnetic cell, which is twice as large as the crystal's primitive cell and folds its bands. r²SCAN+rVV10's own gap is 0.16 eV, and direct. With divalent europium this gap depends on the code: VASP's is usually narrower than our DFT code's.", "Moments in r²SCAN0: Eu 6.94 (6.83 before) μB, with a net moment of 0.00 μB per formula unit."]}, "run_times": {"this_calculation": ["Our DFT code, r²SCAN0 single point (28 atoms, 9 k-points, spin-polarised): 46 s on 32 vCPUs (AMD EPYC).", "Our DFT code, r²SCAN0 single point with band energies, 2 runs (28 atoms, 9 k-points, spin-polarised): 3.7 min (bands at 8 k-points) and 5.5 min (bands at 9 k-points) on 32 vCPUs (AMD EPYC).", "Together these used 5.3 vCPU-hours."]}}